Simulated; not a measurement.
{"formula": "SnTe", "space_group": "Fm-3m", "property": "relaxed structure and ground state", "method": {"name": "LDA", "program": "dft", "in_general": "The crystal is relaxed with density functional theory in a plane-wave PAW code, using LDA, the local density approximation, with spin. DFT starts from a learned potential's guess (PET-MAD or PET-OMat) where that lies near the starting structure, and from the starting structure too where the guess goes far. A few collinear magnetic orders are tried wherever a moment survives, and the relaxation keeps the starting symmetry unless such an order lowers it. All this is at 0 K, for perfectly ordered crystals, without zero-point energy, spin–orbit coupling, a Hubbard U or long-range dispersion forces.", "caveats": ["Its PAW files were made for PBE, and in tests two programs' LDA formation energies typically differed by 0.01 eV per atom, and by 0.02 in oxides."]}, "values": {"volume_Å3_per_atom": 30.26, "density_g_per_cm3": 6.76, "formation_energy_eV_per_atom": -0.273, "band_gap_eV": 0.0, "magnetic_order": "none"}, "structure": {"cell": {"a": 6.232}, "sites": [["Sn", "4a", 0, 0, 0], ["Te", "4b", 0.5, 0.5, 0.5]], "relaxed_in": "LDA", "starting_structure": "a measured one from the Crystallography Open Database", "before_relaxation": {"space_group": "Fm-3m", "cell": {"a": 6.32}, "sites": [["Sn", "4a", 0, 0, 0], ["Te", "4b", 0.5, 0.5, 0.5]]}}, "measured": ["Measured at an unlisted temperature: a = 6.320 Å (Russian Journal of Inorganic Chemistry 31, 729, 1986; COD 4031692). The relaxed volume is 4.1% smaller."], "notes_on_the_results": {"notes": ["Relaxed SnTe: space group Fm-3m, 2 atoms in the primitive cell, 30.26 Å³ per atom, 6.76 g/cm³", "Neighbours: Sn has 6 Te at 3.12 Å [SnTe₆ octahedron]. Te has 6 Sn at 3.12 Å.", "Formation energy: −0.273 eV per atom, from white Sn (space group I4_1/amd; LDA puts this form 18 meV per atom lower than grey Sn) and trigonal Te (space group P3_121).", "Magnetism: no moments survive from a start with parallel spins.", "Band gap (LDA): none, or under 0.05 eV, as the valence and conduction bands touch or nearly do. They are at most 0.02 eV apart, and the search goes no further. The density of states at the Fermi level, averaged over about 0.1 eV, is under 0.02 per eV per atom."]}, "run_times": {"this_calculation": ["LDA single point, 2 runs (2 atoms): 1 s (5×5×5 k-mesh, spin-polarised) and 6 s (9×9×9 k-mesh) on 4 vCPUs (Intel Xeon).", "LDA relaxation (2 atoms, 7×7×7 k-mesh, 4 steps): 3 s on 4 vCPUs (Intel Xeon).", "LDA single point with band energies, 7 runs (2 atoms, 7×7×7 k-mesh): from 1 s (bands at 32 k-points) to 4 s (bands at 379 k-points) on 4 vCPUs (Intel Xeon), summing to 13 s.", "Together these used 92 vCPU-seconds."]}}